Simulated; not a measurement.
{"formula": "Na2TlAsS4", "space_group": "Pmn2_1", "property": "orbital make-up of the electronic states", "method": {"name": "r²SCAN+rVV10, with Löwdin's projections of the states", "program": "our DFT code", "known_error": "In our tests on 61 crystals, our DFT code and VASP agreed within 0.05 eV on a centre and 1 point on a share nine times in ten, but another choice of orbitals often changes a share by 10 to 60% of itself, and typically moves a centre by 0.1 eV, or by 0.3 for an early metal's d and 0.7 for a metal's p."}, "notes": ["Our DFT code projects the states on free atoms' orbitals, made orthogonal by Löwdin's method, and our own script averages over energy, so counts and shares are approximate.", "A shell's centre is the mean energy of the middle 80% of its filled states, over all its element's atoms, and its marks are the means around their 10% and 90% points. Its count includes its share of the bonds, so a formally empty shell has one too.", "Energies are from the valence-band top, and states are counted down to −17 eV. A shell may have gaps between its marks, so its centre is a mean and needn't be a level. Weight in a distant band can pull a mark far out, and the centre too.", "The shares of the highest filled and the lowest empty state are means over any states that are degenerate with them. Those within 0.3 eV can differ, since a flatter band nearby can outweigh that state.", "The rest of the states lies in shells that aren't named, such as most elements' outer s, or in no orbital, as between the atoms. Most metals' empty p shells aren't projected on, so their neighbours' counts and shares take in part of that weight.", "These states are calculated without spin–orbit coupling, which would split Tl 6p.", "The remaining notes are on the crystal's structure and ground state.", "The gap in r²SCAN+rVV10 is typically 20 to 30% too narrow, by our tests."], "caution": "The crystal's structure or ground state is in some doubt; see the notes after the results.", "values": {"filled_shells": {"Tl 6s": {"electrons_per_atom": 1.9, "centre_eV": -3.93, "lower_mark_eV": -5.7, "upper_mark_eV": -0.6}, "Tl 6p": {"electrons_per_atom": 1.0, "centre_eV": null, "lower_mark_eV": null, "upper_mark_eV": -0.7}, "As 4s": {"electrons_per_atom": 1.4, "centre_eV": -12.74, "lower_mark_eV": -15.2, "upper_mark_eV": -8.2}, "As 4p": {"electrons_per_atom": 2.7, "centre_eV": null, "lower_mark_eV": null, "upper_mark_eV": -3.6}, "S 3p": {"electrons_per_atom": 4.7, "centre_eV": -1.82, "lower_mark_eV": -5.0, "upper_mark_eV": -0.5}}, "shares_within_0.3_eV_of_the_valence_band_top_percent": {"S 3p": 83, "Tl 6s": 11, "Tl 6p": 2, "As 4p": 1, "the rest": 2}, "shares_within_0.3_eV_of_the_conduction_band_bottom_percent": {"S 3p": 45, "Tl 6p": 23, "As 4s": 19, "As 4p": 3, "the rest": 10}, "shares_of_the_highest_filled_state_percent": {"S 3p": 71, "Tl 6s": 23, "Tl 6p": 3, "the rest": 2}, "shares_of_the_lowest_empty_state_percent": {"S 3p": 43, "Tl 6p": 24, "As 4s": 20, "As 4p": 2, "the rest": 11}}, "structure": {"cell": {"a": 10.292, "b": 6.557, "c": 5.88}, "sites": [["Na", "4b", 0.2534, 0.2324, 0], ["Tl", "2a", 0, 0.1925, 0.4762], ["As", "2a", 0, 0.6612, 0.0841], ["S", "2a", 0, 0.3473, 0.9623], ["S", "2a", 0, 0.6351, 0.4528], ["S", "4b", 0.1809, 0.81, 0.9861]], "relaxed_in": "r²SCAN+rVV10", "starting_structure": "a calculated one from the Alexandria database"}, "ground_state": {"method": "r²SCAN+rVV10", "program": "our DFT code", "energy_above_hull_meV_per_atom": 36, "magnetic_order": "none"}, "notes_on_the_results": {"notes": ["Part of Tl 6p lies far down, among the s bands, which pull its lower mark down to −12.6 eV, and can pull its centre too, which comes out at −3.55 eV, so neither is given as a value.", "Part of As 4p lies far down, among the s bands, which pull its lower mark down to −12.3 eV, and can pull its centre too, which comes out at −6.61 eV, so neither is given as a value.", "The remaining notes are on the crystal's structure and ground state.", "The crystal's relaxation moved far from the starting structure."]}, "run_times": {"this_property": ["Our DFT code, r²SCAN+rVV10 single point with density of states (16 atoms, 60 k-points, 540-point k-mesh for the density of states): 1.8 min on 16 vCPUs (Intel Xeon)."]}}